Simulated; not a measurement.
{"series": "Rh(CH2CHCH2)*, on the clean faces of conductors", "what_changes": "the face", "about": "These values are gathered from the members' own records, and the series may have further members that aren't given here. A pair of members is compared in the methods that have both. The methods disagree on it if two put it in opposite orders, each by more than any stated margin, and it's otherwise too close to tell if one is within that margin. Signs are counted likewise. A percentage is null where the mean size is within the margin. Agreement between methods doesn't show that they're right.", "quantities": [{"quantity": "the energy of Rh(solid) + 3 CH4(g) → Rh(CH2CHCH2)* + 3.5 H2(g), in eV", "methods_and_checks": ["Plane-wave PAW DFT. rev-vdW-DF2 made the structures and vibrations, from starts that learned potentials proposed, and r²SCAN+rVV10, optB88-vdW and RPBE are single points on those structures. optB88-vdW is close kin to rev-vdW-DF2, so their agreement shows little, and RPBE has no dispersion, so it binds large fragments too weakly. A star marks what is adsorbed. Each fragment is alone in its cell on a clean face, where a film that grows is crowded and rough. Energies are electronic, with no zero-point energy unless they say so. Against 9 binding energies of H, O and small molecules on Ru, Rh and Ir, derived from measurements, the mean absolute error was 0.33 eV (29% of the mean size) in rev-vdW-DF2, 0.49 (43%) in r²SCAN+rVV10, 0.33 (29%) in optB88-vdW and 0.29 (25%) in RPBE. In rev-vdW-DF2, all of them were too strong. RPBE's error is mostly that of NH₃ and two alkanes, which it binds too weakly or not at all. In rev-vdW-DF2, 7 differences between them of over 0.2 eV (0.61 on average) were 25% off, and 100% had the right sign. So rev-vdW-DF2 missed our pass mark (0.2 eV and 25%, with differences under 50% off and 85% right in sign). Trends between faces are barely tested. No measured case had a halogen, a precursor or a large ligand, or was on Mo or a compound. In all 26 whole reactions that were checked against tabulated enthalpies (of metal halides, carbonyls and RuO₄), all four methods put the way from the gaseous precursor to the film too far uphill, by a mean 1.6 to 1.9 eV a molecule (47% to 57% of the mean size). Their spread doesn't show this error, and how it's shared among the steps is unknown."], "members": [{"member": "MnP-type RhSi(011)", "rev-vdW-DF2": 2.09, "r²SCAN+rVV10": 2.29, "optB88-vdW": 2.06, "RPBE": 2.82}, {"member": "Rh(100)", "rev-vdW-DF2": 2.42, "r²SCAN+rVV10": 2.53, "optB88-vdW": 2.38, "RPBE": 3.48}, {"member": "Rh(111)", "rev-vdW-DF2": 3.08, "r²SCAN+rVV10": 3.31, "optB88-vdW": 2.99, "RPBE": 3.74}, {"member": "Rh(211)", "rev-vdW-DF2": 1.78, "r²SCAN+rVV10": 1.86, "optB88-vdW": 1.8, "RPBE": 2.9}, {"member": "RhAl(110)", "rev-vdW-DF2": 2.93, "r²SCAN+rVV10": 3.15, "optB88-vdW": 2.84, "RPBE": 3.54}], "agreement": {"margin": 0.05, "all methods but RPBE": {"on_each_member's_sign": {"agree": 5, "disagree": 0}, "on_each_pair's_order": {"agree": 10, "disagree": 0}}, "all methods": {"on_each_member's_sign": {"agree": 5, "disagree": 0}, "on_each_pair's_order": {"agree": 9, "disagree": 1}}, "r²SCAN+rVV10 against rev-vdW-DF2": {"on_each_member's_sign": {"agree": 5, "disagree": 0}, "on_each_pair's_order": {"agree": 10, "disagree": 0}, "mean_difference": 0.168, "mean_absolute_difference_as_percent_of_the_mean_size": 6.8, "mean_absolute_difference_in_changes_between_members_as_percent_of_their_mean_size": 11.9}, "optB88-vdW against rev-vdW-DF2": {"on_each_member's_sign": {"agree": 5, "disagree": 0}, "on_each_pair's_order": {"agree": 10, "disagree": 0}, "mean_difference": -0.046, "mean_absolute_difference_as_percent_of_the_mean_size": 2.2, "mean_absolute_difference_in_changes_between_members_as_percent_of_their_mean_size": 8.1}, "RPBE against rev-vdW-DF2": {"on_each_member's_sign": {"agree": 5, "disagree": 0}, "on_each_pair's_order": {"agree": 9, "disagree": 1}, "mean_difference": 0.836, "mean_absolute_difference_as_percent_of_the_mean_size": 34.0, "mean_absolute_difference_in_changes_between_members_as_percent_of_their_mean_size": 41.3}}}]}